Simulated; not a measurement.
{"formula": "Ga2Al2GeO8", "space_group": "C2/m", "property": "large polarons", "method": {"name": "r²SCAN, by Fröhlich's model and Feynman's solution of it, from the band masses, the Born charges and the vibrations at Γ", "program": "dft", "known_error": "In our tests on six simple semiconductors and halides, the electrons' coupling lay within 20% of the value that follows from measurements in five (listed by Devreese, arXiv:cond-mat/0004497) and was half of it in CuCl (whose measured phonon we took from memory), and holes, edges of d or f bands and compounds of Pb, Bi or Po weren't tested."}, "notes": ["Masses are in electron masses, at the polar phonons' energy from each band edge, and α is the Fröhlich coupling. The model leaves out short-range forces, which can trap a carrier whatever its α.", "Here k is in the reciprocal vectors of the cell that is given.", "The remaining notes are on the crystal's structure and ground state.", "The gap in r²SCAN is typically 20 to 30% too narrow, by our tests."], "caution": "Some of these results are doubtful; see the notes after them.", "structure": {"cell": {"a": 11.919, "b": 2.943, "c": 9.282, "beta": 125.06}, "sites": [["Ga", "4i", 0.4603, 0, 0.2836], ["Al", "4i", 0.2438, 0, 0.6362], ["Ge", "2a", 0, 0, 0], ["O", "4i", 0.1155, 0, 0.6905], ["O", "4i", 0.1596, 0, 0.2228], ["O", "4i", 0.3517, 0, 0.5364], ["O", "4i", 0.4339, 0, 0.0677]], "relaxed_in": "r²SCAN", "starting_structure": "a calculated one from the Open Quantum Materials Database"}, "values": {"electron_frohlich_coupling": 1.46, "electron_polaron_binding_meV": 129, "electron_polaron_mass_m_e": 0.48, "hole_frohlich_coupling": 5.25, "hole_polaron_binding_meV": 492, "hole_polaron_mass_m_e": null, "mean_longitudinal_polar_phonon_meV": 86}, "ground_state": {"method": "r²SCAN", "program": "dft", "energy_above_hull_meV_per_atom": 5, "magnetic_order": "none"}, "notes_on_the_results": {"notes": ["ε∞ is 3.31 and ε₀ is 8.98, and 1/ε∞ − 1/ε₀, as a mean over directions, is 0.190. The longitudinal polar modes that screen most lie between 59 and 105 meV.", "Electrons, at Γ: the conductivity mass is 0.36, and α uses ⟨√m⟩² = 0.36. Summed over the polar modes, α is 1.46, and with a mean phonon of 86 meV the length √(ħ/2mω) is 11.0 Å. The polaron is bound by 129 meV, and its mass is 0.48.", "Holes, at a point near k = (0.59, 0, −0.2): the conductivity mass is 4.1, and α uses ⟨√m⟩² = 4.7. Summed over the polar modes, α is 5.25, and with a mean phonon of 87 meV the length √(ħ/2mω) is 3.1 Å. The polaron is bound by 492 meV, and its mass is 29. With the band's anisotropy, the coupling is taken to add to the polaron's mass as α = 6.08 would in a round band. By direction and band, the masses run from about 2.3 to 12 or more, so one mass stands for them only roughly. The polaron's mass counts as no value, since at so strong a coupling it rises steeply with any error in α, and the carrier may trap itself."]}, "run_times": {"this_property": ["r²SCAN DFPT Γ-point phonons, permittivity and Born charges with their ground state (13 atoms, 81 k-points, further k-points of its own for the field's response): 25 s on 16 vCPUs (AMD EPYC).", "r²SCAN single point with band energies, 2 runs (13 atoms, 81 k-points): 6 s (bands at 1 k-point) and 17 s (bands at 105 k-points) on 4 vCPUs (AMD EPYC).", "r²SCAN single point with band energies (13 atoms, 81 k-points, bands at 197 k-points): 7 s on 16 vCPUs (AMD EPYC).", "Together these used 10 vCPU-minutes."]}}